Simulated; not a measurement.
{"formula": "PaHTeBr", "space_group": "R3m", "property": "Bader charges", "method": {"name": "r²SCAN+rVV10, with Bader's analysis of the density", "program": "our DFT code", "known_error": "In our tests on over 100 crystals, our DFT code's and VASP's mean charges of an element differed by 0.01 e in the median, and by about 0.3 e at most, in perchlorates, where our DFT code's match a calculation with all the electrons."}, "notes": ["A Bader charge is not an oxidation state: in a salt it's usually smaller, and in an alloy it also counts how the atoms share the space.", "Our own script averages the atoms' charges, and gives any maximum of the density on a bond between two like atoms of a non-metal or metalloid to those atoms.", "Electrons between the atoms, as in an electride, count as an atom's unless the density has a maximum there.", "The values leave out spin–orbit coupling.", "The remaining notes are on the crystal's structure and ground state.", "Few compounds of Pa have been made, so a missing competing phase is likelier than usual.", "A partly filled 5f shell has several states in r²SCAN, and a calculation can end in one that is up to 0.1 eV per atom above the lowest, with another gap and another ranking of the magnetic orders. In our tests, r²SCAN's volumes for metals with moments on uranium, plutonium or americium ran from 6% too small to 15% too large.", "The ground state's moments on protactinium are the spins alone, without the orbital moments that spin–orbit coupling brings. The real moments on protactinium, and their order, may be quite different, and in many such metals they vanish.", "DFT can miss strong correlation in the 5f bands of protactinium, so the real states at the Fermi level may be quite different.", "r²SCAN+rVV10 can give a metal moments that are too large, or that the real one lacks, and can choose the wrong order."], "caution": "The crystal's structure or ground state is in some doubt; see the notes after the results.", "values": {"mean_charges_e": {"Pa": 1.98, "H": -0.58, "Te": -0.78, "Br": -0.63}, "mean_basin_volumes_Å3": {"Pa": 20.2, "H": 6.9, "Te": 39.3, "Br": 33.1}}, "structure": {"cell": {"a": 3.993, "c": 21.622}, "sites": [["Pa", "3a", 0, 0, 0], ["H", "3a", 0, 0, 0.3302], ["Te", "3a", 0, 0, 0.7595], ["Br", "3a", 0, 0, 0.5762]], "relaxed_in": "r²SCAN+rVV10", "starting_structure": "a calculated one from the Alexandria database"}, "ground_state": {"method": "r²SCAN+rVV10", "program": "our DFT code", "energy_above_hull_meV_per_atom": 4, "magnetic_order": "ferromagnetic", "kind_of_order_is_decided_in_this_method": false}, "notes_on_the_results": {"notes": ["The remaining notes are on the crystal's structure and ground state.", "The magnetic order is undecided, since the lowest states are too close to rank with confidence.", "Spin–orbit coupling takes the ground state's density of states at the Fermi level from 0.55 to 0.36 per eV per atom. So large a change may come from a sharp peak, and is then unreliable."]}, "run_times": {"this_property": ["Our DFT code, r²SCAN+rVV10 single point with Bader charges (4 atoms, 3,136 k-points, spin-polarised): 93 s on 16 vCPUs (Intel Xeon)."]}}